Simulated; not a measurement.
{"formula": "BaNi4Si12", "space_group": "Im-3", "property": "optical response and colour of a metal", "method": {"name": "r²SCAN", "program": "dft", "known_error": "In our tests on 21 metals, its reflectance near 633 nm missed the measured one by 4 percentage points in the median, but by 19 to 28 in copper, TiN and AuAl₂, and in an earlier test by 38 in VN."}, "notes": ["The spectrum is that of independent particles, without local fields or spin–orbit coupling. The free electrons' damping isn't calculated, but taken as 0.1 eV. The transitions between bands are smeared by 0.1 eV, and their lifetimes, which would smooth peaks and dips, are left out.", "A reflectance is a flat surface's at normal incidence, and the colour is that of its mirror reflection in daylight. They and ε are means over polarisations. The film is free-standing and has that mean ε, and the sunlight is AM1.5G. The sphere is far smaller than the wavelength, and a value for a range is a mean over photon energy. The dip is the lowest clear local minimum from 390 to 750 nm, and its place is only rough.", "The lowest plasmon is taken as the first energy at which ε₁ rises through zero with an ε₂ under 2, or under 5 if that zero is sharp. The strongest peak of energy loss can lie far higher. Over 8 eV ε₁ often grazes zero, so the plasmon can be many eV wide, and another zero could have counted. Its energy hasn't been tested against measurement."], "values": {"unscreened_plasma_energy_of_free_electrons_eV": 3.31, "lowest_plasmon_eV": 18.22, "interband_onset_eV": null, "reflectance_percent": {"450 nm": 61, "550 nm": 56, "633 nm": 60, "650 nm": 59}, "permittivity_at_633_nm": {"ε1": -2.3, "ε2": 26}, "dip_in_reflectance": {"wavelength_nm": 710, "reflectance_percent": 56}, "interband_ε2": {"0.5 eV": 101, "0.75 eV": 81, "1 eV": 60, "1.25 eV": 40, "1.5 eV": 26, "2 eV": 25, "3 eV": 19, "5 eV": 9.1}, "plasmonic_quality_−ε1/ε2_at_633_nm": 0.09, "colour_CIELAB": {"L*": 80, "a*": 3, "b*": -3, "C*": 4}, "sunlight_absorbed_by_an_opaque_piece_percent": 36, "daylight_through_a_10_nm_film_percent": 18, "absorption_of_a_small_sphere_in_water_um2_per_um3": {"400 to 700 nm": 11, "700 to 1350 nm": 4.4}, "mean_interband_ε2_from_800_to_2500_nm": 59}, "structure": {"cell": {"a": 8.145}, "sites": [["Ba", "2a", 0, 0, 0], ["Ni", "8c", 0.25, 0.25, 0.25], ["Si", "24g", 0, 0.169, 0.3551]], "relaxed_in": "r²SCAN", "starting_structure": "a guess, made by putting other elements into a known structure and scaling its cell"}, "ground_state": {"method": "r²SCAN", "program": "dft", "energy_above_hull_meV_per_atom": 250, "magnetic_order": "none"}, "notes_on_the_results": {"notes": ["The mean ε₁ first rises through zero at 1.72 eV, but with an ε₂ of 23 that is too damped to count as a plasmon. The lowest zero that is sharp, or has little loss, is the plasmon at 18.22 eV.", "The mean ε₂ of the transitions between bands is already over 1 at 0.3 eV, the lowest energy that is looked at, so no onset is given. A clear window, in which it stays under 1 just above the plasmon, is looked for only where the plasmon lies under 5 eV.", "The absorption of a small sphere of it in water has no strong, clear peak between 0.5 and 5 eV, but rises to 58 μm² per μm³ by 5 eV. The sphere's plasmon needs ε₁ near −3.5 and a small ε₂."]}, "run_times": {"this_property": ["r²SCAN single point with independent-particle optics (17 atoms, 6×6×6 k-mesh, 174 bands, k·p interpolation between the k-points): 66 s on 4 vCPUs (AMD EPYC)."]}}